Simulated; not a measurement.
{"formula": "Cu2MnAlTe4", "space_group": "I-42m", "property": "magnetic ground state among collinear orders", "method": {"name": "r²SCAN+rVV10", "program": "dft", "known_error": "On metals of V to Ni other than oxides and halides in our tests, it told rightly whether a magnet has a net moment or is an antiferromagnet in 82 of 96, made strong magnets' net moments 14% too large on average, and gave moments to 13 of 22 that have no magnetic order. Its competing phases and elements may have used one too. Put on one zero, their energies agreed within 0.13 meV per atom in nine of ten, but about one magnetic run in fifty ended in another state."}, "notes": ["The moments are spins alone, and a site's is that within a sphere whose radius is about 0.4 of its atom's shortest bond.", "The values with spin–orbit coupling rest on a further run, with no atom moved and the spins started along c. All the others leave it out.", "The polarisation is averaged over about 0.1 eV.", "In our tests, without rVV10, r²SCAN made most magnetic metals' net moments too large, a few by over half. A weak moment can be several times too large, and even a large one may not be real."], "caution": "Some of these results are doubtful; see the notes after them.", "values": {"magnetic_order": "ferromagnetic", "kind_of_order_is_decided_in_this_method": true, "net_moment_μB_per_formula_unit": 4.0, "magnetisation_T": 0.21, "site_moments_μB": {"Cu": -0.11, "Mn": 4.21, "Te": -0.06}, "spin_polarisation_at_fermi_level_percent": 96, "whole_band_gap_of_the_insulating_spin_eV": 1.39, "with_spin_orbit": {"sizes_of_spin_moments_μB": {"Mn": 4.21}, "net_spin_moment_μB_per_formula_unit": 4.07}, "without_it_on_the_same_k_points": {"sizes_of_spin_moments_μB": {"Mn": 4.2}, "net_spin_moment_μB_per_formula_unit": 4.0}, "list_of_orders": [{"order": "parallel spins", "energy_meV_per_magnetic_atom": 0}, {"order": "spins opposed in 1/4 of the Mn–Mn pairs at 6.02 Å and 1/4 at 7.36 Å", "energy_meV_per_magnetic_atom": 29}, {"order": "spins opposed in all of the Mn–Mn pairs at 6.02 Å and half at 7.36 Å", "energy_meV_per_magnetic_atom": 58}, {"order": "spins opposed in none of the Mn–Mn pairs at 6.02 Å and all at 7.36 Å", "energy_meV_per_magnetic_atom": 66}]}, "structure": {"cell": {"a": 6.026, "c": 11.99}, "sites": [["Cu", "4d", 0, 0.5, 0.25], ["Mn", "2a", 0, 0, 0], ["Al", "2b", 0, 0, 0.5], ["Te", "8i", 0.2464, 0.2464, 0.3682]], "relaxed_in": "r²SCAN+rVV10", "starting_structure": "a calculated one from the Alexandria database"}, "ground_state": {"method": "r²SCAN+rVV10", "program": "dft", "energy_above_hull_meV_per_atom": 30}, "notes_on_the_results": {"notes": ["By their coarse meshes of k-points, the list's energies can be several meV off.", "This is the lowest state found from seven collinear starts. The list's distances and energies, per Mn, are from rougher runs with fewer k-points, on the structure relaxed from parallel spins. With the two compared states relaxed and with the full k-points, the best other state of short period lies 53 meV per Mn higher. An order that turns over less often, as with two layers up and two down, lies closer to parallel spins, at +28 meV per Mn with the full k-points, but isn't counted as the best other state. The list leaves out further states, from +77 up.", "It is a half-metal, with its gap in the minority spin."]}}